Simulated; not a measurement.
{"formula": "Sc2(HPO3)3", "space_group": "P6_3/m", "property": "electric field gradients and quadrupole couplings", "method": {"name": "r²SCAN", "program": "dft", "known_error": "In our tests on 74 crystals, 83 quadrupole couplings of various elements lay typically 10% from the measured ones, and within 25% four times in five, though small ones can be far off."}, "notes": ["The gradients are for atoms at rest. Vzz is the tensor's principal value of largest size. A coupling is the size of eQVzz/h, for the isotope's tabulated quadrupole moment Q (Stone, IAEA, INDC(NDS)-0833, 2021). A site's number counts its element's sites in the structure's order.", "Our tests had no ²H. Where water or a CH₃, NH₃ or NH₄ group turns, a measured coupling is an average, and can be far smaller.", "The remaining notes are on the crystal's structure and ground state.", "The gap in r²SCAN is typically 20 to 30% too narrow, by our tests."], "values": {"sites": {"Sc": {"Vzz_1e21_V_per_m2": -0.25, "asymmetry": 0.0, "Vzz_axis": "along c", "isotope": "45Sc", "quadrupole_coupling_size_MHz": 1.32, "highest_NQR_line_MHz": 0.283}, "H": {"Vzz_1e21_V_per_m2": 1.76, "asymmetry": 0.0, "isotope": "2H", "quadrupole_coupling_size_MHz": 0.122, "highest_NQR_line_MHz": 0.091}, "P": {"Vzz_1e21_V_per_m2": -2.29, "asymmetry": 0.5}, "O1": {"Vzz_1e21_V_per_m2": 8.67, "asymmetry": 0.29, "isotope": "17O", "quadrupole_coupling_size_MHz": 5.37, "highest_NQR_line_MHz": 1.58}, "O2": {"Vzz_1e21_V_per_m2": 8.34, "asymmetry": 0.12, "isotope": "17O", "quadrupole_coupling_size_MHz": 5.16, "highest_NQR_line_MHz": 1.54}}}, "structure": {"cell": {"a": 8.375, "c": 7.716}, "sites": [["Sc", "4f", "1/3", "2/3", 0.0459], ["H", "6h", 0.0076, 0.1766, 0.25], ["P", "6h", 0.355, 0.0421, 0.25], ["O", "6h", 0.139, 0.4997, 0.25], ["O", "12i", 0.1511, 0.7118, 0.5853]], "relaxed_in": "r²SCAN", "starting_structure": "a measured one from the Crystallography Open Database"}, "ground_state": {"method": "r²SCAN", "program": "dft", "energy_above_hull_meV_per_atom": 8, "magnetic_order": "none"}, "run_times": {"this_property": ["r²SCAN single point with electric field gradients (34 atoms, 5×5×5 k-mesh): 7 s on 16 vCPUs (AMD EPYC)."]}}